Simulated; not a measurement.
{"formula": "Ag3Zn2", "space_group": "C2/m", "property": "relaxed structure and formation energy", "method": {"name": "r²SCAN", "program": "dft", "known_error": "On alloys and other crystals with few anions or none in our tests, it missed measured formation enthalpies by 0.05 eV per atom and volumes by 1.5% on average. Its competing phases and elements may have used any of our builds. Put on one zero, their energies agreed within 0.13 meV per atom in nine of ten, but about one magnetic run in fifty ended in another state."}, "notes": ["A learned potential took the relaxation's first steps, and DFT finished it. No distortion of lower symmetry was looked for, except any that an order of spins or orbitals brings, so the crystal may be unstable against one.", "The hull is built from a list of measured and predicted phases of these elements, in the same method. Most of those were relaxed by a learned potential and then loosely by DFT, which in a few left the potential's cell as it was.", "In our tests the cohesive energies of 22 transition metals missed by 0.4 eV per atom on average, and a compound carries its elements' errors in proportion.", "The states at the Fermi level are averaged over about 0.1 eV.", "A label such as Ag1 counts that element's sites, in the structure's order.", "The formation energy is relative to fcc Ag and hcp Zn."], "values": {"formation_energy_eV_per_atom": -0.027, "energy_above_hull_meV_per_atom": 15, "cohesive_energy_eV_per_atom": 2.34, "band_gap_eV": 0.0, "states_at_fermi_level_per_eV_per_atom": 0.24, "unenhanced_sommerfeld_coefficient_mJ_per_K2_per_mol_of_atoms": 0.55, "density_g_per_cm3": 9.47, "volume_Å3_per_atom": 15.93, "magnetic_order": "none", "dimensions_of_bonding": 3, "is_polar": false, "nearest_neighbours_Å": {"Zn–Zn": 2.7, "Ag–Zn": 2.71}, "neighbours": {"Ag1": "6 Zn (4 at 2.78 and 2 at 2.82 Å) and 6 Ag (4 at 2.87 and 2 at 2.91 Å) [cuboctahedron]", "Ag2": "6 Zn at 2.71 to 2.94 Å and 6 Ag at 2.81 to 2.91 Å [cuboctahedron]", "Zn": "3 Zn (1 at 2.70 and 2 at 3.01 Å) and 9 Ag at 2.71 to 2.94 Å [cuboctahedron]"}, "lowest_mixture_of_other_formulas": [{"formula": "Ag2Zn", "space_group": "P-62m", "share_of_atoms": 0.675, "formation_energy_eV_per_atom": -0.038, "structure_is_from": "Alexandria"}, {"formula": "Ag6Zn7", "space_group": "R-3m", "share_of_atoms": 0.325, "formation_energy_eV_per_atom": -0.052, "structure_is_from": "Alexandria"}], "energy_above_that_mixture_meV_per_atom": 15}, "structure": {"cell": {"a": 8.496, "b": 4.109, "c": 5.962, "beta": 130.07}, "sites": [["Ag", "2a", 0, 0, 0], ["Ag", "4i", 0.2072, 0, 0.6233], ["Zn", "4i", 0.4078, 0, 0.2127]], "relaxed_in": "r²SCAN", "before_relaxation": {"source": "a calculated one from the Alexandria database", "space_group": "C2/m", "cell": {"a": 8.524, "b": 4.17, "c": 6.023, "beta": 129.35}, "sites": [["Ag", "2a", 0, 0, 0], ["Ag", "4i", 0.2073, 0, 0.622], ["Zn", "4i", 0.4065, 0, 0.2116]]}}, "notes_on_the_results": {"notes": ["Another structure of this formula, one from Alexandria in space group Fdd2, lies 7 meV per atom above the crystal.", "No lower state came from starting with parallel spins."]}, "run_times": {"relaxation_and_ground_state": ["The learned potential PET-MAD, first guess at the structure, which DFT may not use (5 atoms): 10 s on 4 vCPUs (AMD EPYC).", "r²SCAN single point, 5 runs (5 atoms): from 10 s (135 k-points, spin-polarised) to 24 s (1,176 k-points) on 4 vCPUs (Intel Xeon), summing to 71 s.", "r²SCAN relaxation, 2 runs (5 atoms): 12 s (1,176 k-points, 4 steps) and 13 s (486 k-points, 6 steps) on 16 vCPUs (Intel Xeon).", "r²SCAN single point with band energies (5 atoms, 560 k-points, bands at 719 k-points): 12 s on 16 vCPUs (Intel Xeon).", "Together these used 15 vCPU-minutes."]}}